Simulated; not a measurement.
{"formula": "Ni9CuZn2", "space_group": "P4/mmm", "property": "magnetic ground state among collinear orders", "method": {"name": "r²SCAN", "program": "dft", "known_error": "On metals of V to Ni other than oxides and halides in our tests, it told rightly whether a magnet has a net moment or is an antiferromagnet in 82 of 96, made strong magnets' net moments 14% too large on average, and gave moments to 13 of 22 that have no magnetic order. Its competing phases and elements may have used any of our builds. Put on one zero, their energies agreed within 0.13 meV per atom in nine of ten, but about one magnetic run in fifty ended in another state."}, "notes": ["The moments are spins alone, and a site's is that within a sphere whose radius is about 0.4 of its atom's shortest bond.", "A label such as Ni1 counts that element's sites, in the structure's order.", "Moments that are too large can reverse the polarisation's sign, as they do in iron.", "In our tests r²SCAN made most magnetic metals' net moments too large, a few by over half. A weak moment can be several times too large, and even a large one may not be real."], "caution": "Some of these results are doubtful; see the notes after them.", "structure": {"cell": {"a": 3.521, "c": 10.552}, "sites": [["Ni", "1a", 0, 0, 0], ["Ni", "2e", 0, 0.5, 0.5], ["Ni", "2g", 0, 0, 0.3321], ["Ni", "4i", 0, 0.5, 0.1642], ["Cu", "1c", 0.5, 0.5, 0], ["Zn", "2h", 0.5, 0.5, 0.3323]], "relaxed_in": "r²SCAN", "starting_structure": "a calculated one from the Alexandria database"}, "values": {"magnetic_order": "ferromagnetic", "kind_of_order_is_decided_in_this_method": true, "net_moment_μB_per_formula_unit": 4.63, "magnetisation_T": 0.41, "site_moments_μB": {"Ni1": 0.6, "Ni2": 0.52, "Ni3": 0.55, "Ni4": 0.58, "Cu": 0.06}, "spin_polarisation_at_fermi_level_percent": -44, "list_of_orders": [{"order": "parallel spins", "energy_meV_per_magnetic_atom": 0}, {"order": "spins opposed in none of the Ni1–Ni4 pairs at 2.47 Å, all of the Ni3–Ni4 pairs at 2.50 Å, all of the Ni1–Ni3 pairs at 3.50 Å and none of the Ni1–Ni1 pairs at 3.52 Å (0.2 to 0.7 μB on Ni)", "energy_meV_per_magnetic_atom": 25}, {"order": "spins opposed in half of the Ni1–Ni4 pairs at 2.47 Å, none of the Ni3–Ni4 pairs at 2.50 Å, half of the Ni1–Ni3 pairs at 3.50 Å and none of the Ni1–Ni1 pairs at 3.52 Å (0.3 to 0.6 μB on Ni)", "energy_meV_per_magnetic_atom": 26}]}, "ground_state": {"method": "r²SCAN", "program": "dft", "energy_above_hull_meV_per_atom": 33}, "notes_on_the_results": {"notes": ["By their coarse meshes of k-points, the list's energies can be several meV off.", "The polarisation is averaged over about 0.1 eV, and is negative since it favours the minority spin.", "This is the lowest state found from 20 collinear starts. The list's distances and energies, per Ni, are from rougher runs with fewer k-points, on the structure relaxed from parallel spins. With the two compared states relaxed and with the full k-points, the best other state lies 27 meV per Ni higher. The list leaves out further states, from +46 up."]}}